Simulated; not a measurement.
{"formula": "TiO(SO4)", "space_group": "C2/c", "property": "band gap", "method": {"name": "HSE06, without phonons or spin–orbit coupling, but for the values that name the coupling", "program": "dft"}, "notes": ["Coordinates of k are in the reciprocal axes of the conventional cell."], "values": {"band_gap_eV": 4.31, "gap_type": "direct", "valence_top_at": "zone-boundary point k = (0, 1, 0)", "conduction_bottom_at": "zone-boundary point k = (0, 1, 0)", "least_direct_gap_eV": 4.31, "band_gap_with_spin_orbit_eV": 4.31}, "structure": {"cell": {"a": 5.145, "b": 13.783, "c": 9.489, "beta": 89.94}, "sites": [["Ti", "4c", 0.25, 0.25, 0], ["Ti", "4e", 0, 0.0887, 0.25], ["S", "8f", 0.2499, 0.3919, 0.4331], ["O", "8f", 0.0092, 0.3481, 0.0851], ["O", "8f", 0.0515, 0.1851, 0.5912], ["O", "8f", 0.201, 0.1709, 0.1566], ["O", "8f", 0.2219, 0.0313, 0.6698], ["O", "8f", 0.2268, 0.0699, 0.4216]], "relaxed_in": "r²SCAN", "starting_structure": "a calculated one from the Materials Project"}, "ground_state": {"method": "r²SCAN", "program": "dft", "energy_above_hull_meV_per_atom": 0, "band_gap_eV": 3.08, "magnetic_order": "none"}, "notes_on_the_results": {"notes": ["The valence bands are as high at a point near k = (0, 0.5, 0), to within 0.01 eV.", "Spin–orbit coupling doesn't change the gap in r²SCAN on this structure, and so is taken not to change HSE06's."], "on_the_method": {"known_error": "In our tests on 35 oxides of early transition metals to which it gave over 4 eV, HSE06's gap was always wider than the measured one, mostly an edge of absorption, by 1.0 eV on average."}}, "run_times": {"this_property": ["HSE06 single point with band energies (28 atoms, 24 k-points, bands at 3 k-points): 32 s on 16 vCPUs (AMD EPYC).", "r²SCAN+SOC single point with band energies (28 atoms, 45 k-points, with a search for the band edges over many further k-points): 29 s on 16 vCPUs (AMD EPYC).", "Together these used 16 vCPU-minutes.", "Of these, the runs added for a study of the band edges with spin–orbit coupling (methods run: r²SCAN+SOC) used 7.7 vCPU-minutes.", "A calculation may also rest on runs that weren't added for it."]}}